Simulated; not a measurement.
{"formula": "Sr3Ag2Zn4", "space_group": "C2/m", "property": "relaxed structure and formation energy", "method": {"name": "r²SCAN", "program": "dft", "known_error": "On alloys and other crystals with few anions or none in our tests, it missed measured formation enthalpies by 0.05 eV per atom and volumes by 1.5% on average. Its competing phases and elements may have used any of our builds. Put on one zero, their energies agreed within 0.13 meV per atom in nine of ten, but about one magnetic run in fifty ended in another state."}, "notes": ["A learned potential took the relaxation's first steps, and DFT finished it. No distortion of lower symmetry was looked for, except any that an order of spins or orbitals brings, so the crystal may be unstable against one.", "The hull is built from a list of measured and predicted phases of these elements, in the same method. Most of those were relaxed by a learned potential and then loosely by DFT, which in a few left the potential's cell as it was.", "In our tests the cohesive energies of 22 transition metals missed by 0.4 eV per atom on average, and a compound carries its elements' errors in proportion.", "The states at the Fermi level are averaged over about 0.1 eV.", "A label such as Sr1 counts that element's sites, in the structure's order.", "The formation energy is relative to fcc Sr (ferromagnetic in r²SCAN, unlike the real metal; the moments lower that metal by about 8 meV per Sr atom), fcc Ag and hcp Zn.", "Our list of phases has no other structure of this formula, so none was compared."], "values": {"formation_energy_eV_per_atom": -0.258, "energy_above_hull_meV_per_atom": 14, "cohesive_energy_eV_per_atom": 2.15, "band_gap_eV": 0.0, "states_at_fermi_level_per_eV_per_atom": 0.66, "unenhanced_sommerfeld_coefficient_mJ_per_K2_per_mol_of_atoms": 1.56, "density_g_per_cm3": 5.31, "volume_Å3_per_atom": 25.71, "magnetic_order": "none", "dimensions_of_bonding": 3, "is_polar": false, "nearest_neighbours_Å": {"Zn–Zn": 2.54, "Ag–Zn": 2.65, "Sr–Zn": 3.35}, "neighbours": {"Sr1": "8 Zn (2 at 3.35, 2 at 3.40 and 4 at 3.43 Å) and 4 Ag at 3.38 Å", "Sr2": "8 Zn at 3.37 to 3.43 Å and 4 Ag (2 at 3.38, 1 at 3.41 and 1 at 3.44 Å)", "Ag": "3 Zn (2 at 2.65 and 1 at 2.67 Å) and 6 Sr (4 at 3.38, 1 at 3.41 and 1 at 3.44 Å)", "Zn1": "1 Zn at 2.54 Å, 2 Ag at 2.65 Å and 6 Sr at 3.38 to 3.43 Å", "Zn2": "2 Zn at 2.57 Å, 1 Ag at 2.67 Å and 6 Sr at 3.35 to 3.43 Å"}, "lowest_mixture_of_other_formulas": [{"formula": "SrAg", "space_group": "Pnma", "share_of_atoms": 0.444, "formation_energy_eV_per_atom": -0.289, "structure_is_from": "the Materials Project"}, {"formula": "SrZn5", "space_group": "Pnma", "share_of_atoms": 0.444, "formation_energy_eV_per_atom": -0.26, "structure_is_from": "the Materials Project"}, {"formula": "SrZn2", "space_group": "Imma", "share_of_atoms": 0.111, "formation_energy_eV_per_atom": -0.246, "structure_is_from": "the Materials Project"}], "energy_above_that_mixture_meV_per_atom": 14}, "structure": {"cell": {"a": 11.708, "b": 4.535, "c": 8.972, "beta": 103.68}, "sites": [["Sr", "2a", 0, 0, 0], ["Sr", "4i", 0.3309, 0, 0.3338], ["Ag", "4i", 0.3894, 0, 0.7246], ["Zn", "4i", 0.0506, 0, 0.3894], ["Zn", "4i", 0.2739, 0, 0.9475]], "relaxed_in": "r²SCAN", "before_relaxation": {"source": "a calculated one from the Alexandria database", "space_group": "C2/m", "cell": {"a": 11.718, "b": 4.626, "c": 9.038, "beta": 105}, "sites": [["Sr", "2a", 0, 0, 0], ["Sr", "4i", 0.3314, 0, 0.3342], ["Ag", "4i", 0.3895, 0, 0.7247], ["Zn", "4i", 0.0516, 0, 0.3891], ["Zn", "4i", 0.2746, 0, 0.9482]]}}, "notes_on_the_results": {"notes": ["The relaxed crystal is itself among the listed phases, one from Alexandria.", "No lower state came from starting with parallel spins."]}, "run_times": {"relaxation_and_ground_state": ["The learned potential PET-MAD, first guess at the structure, which DFT may not use (9 atoms): 15 s on 4 vCPUs (AMD EPYC).", "r²SCAN single point, 2 runs (9 atoms): 12 s (162 k-points, light settings) and 18 s (50 k-points, spin-polarised) on 4 vCPUs (AMD EPYC).", "r²SCAN single point, 3 runs (9 atoms): from 10 s (162 k-points, spin-polarised, light settings) to 13 s (450 k-points) on 16 vCPUs (AMD EPYC), summing to 33 s.", "r²SCAN relaxation, 2 runs (9 atoms, 5 steps): 14 s (192 k-points) and 19 s (450 k-points) on 16 vCPUs (AMD EPYC).", "r²SCAN single point with band energies (9 atoms, 200 k-points, bands at 264 k-points): 15 s on 16 vCPUs (AMD EPYC).", "Together these used 25 vCPU-minutes."]}}